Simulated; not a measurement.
{"formula": "YVO4", "space_group": "Cmcm", "property": "point defect", "of": {"defect": "interstitial H"}, "method": {"name": "HSE06 supercell at one k-point, with the atoms held where r²SCAN left them after a search in PBEsol, and corrected for its size", "program": "VASP 6.6.1, with our DFT code for the band gap and the permittivities, and pydefect 0.10.1 for the correction", "known_error": "Hydrogen's levels were 0.09 eV from measured ones on average in eight semiconductors, though in wide gaps it came out deep where a shallow state is also seen."}, "notes": ["Charges from +1 to −1 were calculated, in a supercell of 72 atoms whose images lie 9.7 Å apart. There, at one mean-value k-point, away from Γ, VASP relaxed twelve defect structures with PBEsol, and then, with r²SCAN, the best at each charge that the defect held. A relaxation stops, often at its first step in the second functional, once it is predicted to gain under 4 meV more in the first or 8 meV in the second, and that gain is counted. One that runs out of steps may have up to 50 meV left. The size correction (after Kumagai and Oba) uses a static permittivity of 9.8 to 16.8 by axis.", "Only its likeliest places were calculated, so a lower one may have been missed. Only the nearest neighbours are listed, so longer bonds may be left out.", "In such a compound of V, HSE06's gap may be too wide as well as too narrow, and the levels' depths err with it.", "The remaining notes are on the crystal's structure and ground state.", "In our tests on thirteen oxides of pentavalent V, the gap in r²SCAN was from 13% narrower than the measured one to 30% wider, and more often wider."], "caution": "Some of these results are doubtful; see the notes after them.", "structure": {"cell": {"a": 5.781, "b": 8.639, "c": 7.165}, "sites": [["Y", "4a", 0, 0, 0], ["V", "4c", 0, 0.3648, 0.25], ["O", "8f", 0, 0.2555, 0.0582], ["O", "8g", 0.2452, 0.9757, 0.25]], "relaxed_in": "r²SCAN", "starting_structure": "a calculated one from the Open Quantum Materials Database"}, "values": {"host_band_gap_eV": 4.88, "stable_charges": [1, 0], "transition_levels": [{"charges": "+1/0", "above_valence_band_eV": 3.22, "below_conduction_band_eV": 1.66}]}, "ground_state": {"method": "r²SCAN", "program": "our DFT code", "energy_above_hull_meV_per_atom": 97, "magnetic_order": "none"}, "notes_on_the_results": {"notes": ["VASP then ran HSE06 on three of the defect's structures and on the perfect cell, with the atoms held. Those are the states that were stable in r²SCAN or might become so, and the hybrid hasn't tested any other charge. The valence-band top is the perfect cell's highest level, moved by r²SCAN's step from its k-point to the true top, and the gap of 4.9 eV is HSE06's by our DFT code.", "As the Fermi level rises through the gap, the defect's charge goes from +1 to 0. (+1/0) lies 3.22 eV above the valence-band top and 1.66 eV below the conduction-band bottom. No negative state was found to be stable in the gap.", "Counting from the valence-band top, the study from r²SCAN's energies, in the same gap, has (+1/0) at 3.60 eV.", "At a charge of +1, it has 2 O at 1.11 to 1.34 Å. At a charge of 0, with one unpaired electron and 88% of the atoms' spin on one V, it has 1 O at 1.02 Å.", "At a charge of 0, HSE06 leaves a force of 0.7 eV/Å, net of any in the perfect cell, on an atom, so that state might gain up to some tenths of an eV by relaxing.", "The remaining notes are on the crystal's structure and ground state.", "The crystal lies 97 meV per atom above another structure of this formula, a measured one (COD 9009764) in space group I4_1/amd."]}, "run_times": {"this_property": ["Our DFT code, r²SCAN single point (12 atoms, 48 k-points): 8 s on 4 vCPUs (Intel Xeon).", "Our DFT code, HSE06 single point with band energies (12 atoms, 32 k-points, bands at 1 k-point): 20 s on 16 vCPUs (AMD EPYC).", "Our DFT code, r²SCAN single point with band energies (12 atoms, 120 k-points, bands at 4 k-points): 14 s on 4 vCPUs (Intel Xeon).", "Our DFT code, r²SCAN DFPT Γ-point phonons, permittivity and Born charges with their ground state (12 atoms, 48 k-points, further k-points of its own for the field's response): 18 s on 16 vCPUs (AMD EPYC).", "pydefect, finite-size charge corrections, 14 runs: 2 to 4 s each on 4 vCPUs (AMD EPYC), summing to 43 s.", "Its runs, timed or not, include those on the perfect crystal, and the semilocal search for the defect's structures."]}}